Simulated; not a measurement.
{"formula": "W2MoTe6", "space_group": "P-6m2", "property": "dielectric response", "method": {"name": "r²SCAN perturbation theory for the field, and r²SCAN+rVV10 finite displacements for the vibrations, at 0 K", "program": "dft", "known_error": "In our tests against measurements, in r²SCAN, electronic permittivities over 5, in transition metals' compounds, were typically 16% too high (12 crystals), and static ones under 20 in those compounds were 13% off (10, mostly measured at room temperature)."}, "notes": ["In our tests on crystals that have gaps under 1.5 eV and no Pb or Bi, the electronic permittivity was up to 40% off.", "The indices and the reflectance, at normal incidence, hold well below the gap and above the vibrations, and the polarisability is by Clausius and Mossotti's relation. A single permittivity is a mean over directions, and the single index and the reflectance follow from the mean electronic permittivity. The principal indices are listed lowest first, and the birefringence is their spread.", "Tensors have x along a and y in the plane of a and b, and a Born tensor is that of the atom at its site's listed position, with a row for each direction of the field. An element's sites are numbered in the structure's order.", "The listed frequencies are harmonic, at Γ and transverse, with each degenerate set given once. Stability away from Γ wasn't calculated.", "The values leave out spin–orbit coupling.", "The remaining notes are on the crystal's structure and ground state.", "Without spin–orbit coupling, a narrow gap in r²SCAN+rVV10 of a compound of Sb, Te, Hg or Tl can be too wide as well as too narrow.", "With spin–orbit coupling a gap in r²SCAN+rVV10 is usually too narrow, so it needn't be nearer the real one than the gap without."], "caution": "Some of these results are doubtful; see the notes after them.", "structure": {"cell": {"a": 3.539, "c": 22.045}, "sites": [["W", "2g", 0, 0, 0.3221], ["Mo", "1c", "1/3", "2/3", 0], ["Te", "2g", 0, 0, 0.0815], ["Te", "2h", "1/3", "2/3", 0.2404], ["Te", "2h", "1/3", "2/3", 0.4037]], "relaxed_in": "r²SCAN+rVV10", "starting_structure": "a calculated one from the Alexandria database"}, "values": {"static_permittivity": 14.6, "electronic_permittivity": 13.8, "ionic_permittivity": 0.78, "refractive_index": 3.72, "principal_refractive_indices": [2.608, 4.167, 4.167], "birefringence": 1.559, "reflectance_below_the_gap": 0.332, "electronic_polarisability_Å3_per_formula_unit": 46.3, "static_permittivity_tensor": [[18.5, 0, 0], [0, 18.5, 0], [0, 0, 6.9]], "electronic_permittivity_tensor": [[17.4, 0, 0], [0, 17.4, 0], [0, 0, 6.8]], "born_charges_e": [{"site": "W", "mean": -1.99, "tensor": [[-2.51, 0, 0], [0, -2.51, 0], [0, 0, -0.96]]}, {"site": "Mo", "mean": -2.44, "tensor": [[-3.12, 0, 0], [0, -3.12, 0], [0, 0, -1.07]]}, {"site": "Te1", "mean": 1.22, "tensor": [[1.56, 0, 0], [0, 1.56, 0], [0, 0, 0.56]]}, {"site": "Te2", "mean": 0.99, "tensor": [[1.26, 0, 0], [0, 1.26, 0], [0, 0, 0.46]]}, {"site": "Te3", "mean": 0.99, "tensor": [[1.25, 0, 0], [0, 1.25, 0], [0, 0, 0.48]]}], "infrared_active_frequencies_cm-1": [20, 30, 123, 181, 200, 238, 245, 292], "permittivity_that_each_adds": [0.0, 0.0, 0.0, 0.0, 0.41, 0.34, 0.02, 0.01], "other_optical_frequencies_cm-1": [6, 24, 119, 123, 176, 182, 200, 247], "highest_polar_longitudinal_frequency_cm-1": 293}, "ground_state": {"method": "r²SCAN+rVV10", "program": "dft", "energy_above_hull_meV_per_atom": 32, "magnetic_order": "none"}, "notes_on_the_results": {"notes": ["The least direct gap is only 0.98 eV in r²SCAN+rVV10, whose gaps are usually too narrow, so the electronic permittivity and the figures that grow with it may be too large. In our tests r²SCAN's ε∞ was 7% above measurement in GaAs, but 29% in Cu₂O, whose band edge has d states.", "Of the 0.78 that the ions add to the mean permittivity, 0.41 comes from the vibration at 200 cm⁻¹ (kinetic energy 58% W and 42% Te) and 0.34 from that at 238 cm⁻¹ (73% Mo and 27% Te). The polar vibrations' mean frequency, weighted by what each adds and taken over inverse squares, is 216 cm⁻¹.", "The lowest optical vibration's kinetic energy is 58% Te and 42% W, and the highest one's 72% Mo and 27% Te.", "The lowest frequency is too near zero to tell whether the crystal would distort, since for such a vibration a real one under 20 cm⁻¹ can't be told from an imaginary one.", "In this method a strain lowers the structure's energy, so it is mechanically unstable, and these values are for it undistorted."]}, "run_times": {"this_property": ["r²SCAN+rVV10 finite-difference Γ-point phonons with their ground state (9 atoms, 162 k-points): 3.5 min on 16 vCPUs (AMD EPYC).", "r²SCAN DFPT permittivity and Born charges with their ground state (9 atoms, 162 k-points, 1,600-point k-mesh for the field's response in a reduced basis): 5.9 min on 16 vCPUs (AMD EPYC).", "Together these used 2.5 vCPU-hours."]}}